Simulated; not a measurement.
{"formula": "MgRh6Bi4", "space_group": "P-6m2", "property": "electric field gradients and quadrupole couplings", "method": {"name": "r²SCAN", "program": "dft", "known_error": "In our tests on 74 crystals, 83 quadrupole couplings of various elements lay typically 10% from the measured ones, and within 25% four times in five, though small ones can be far off."}, "notes": ["The gradients are for atoms at rest. Vzz is the tensor's principal value of largest size. A coupling is the size of eQVzz/h, for the isotope's tabulated quadrupole moment Q (Stone, IAEA, INDC(NDS)-0833, 2021, and for Bi arXiv:2503.19488). A site's number counts its element's sites in the structure's order. The gradients are calculated with harder PAW data than usual, which can change the gradients at elements other than Bi by about a tenth.", "Spin–orbit coupling is left out, which can move the gradients at and beside Bi. In our tests it moved some heavy elements' by next to nothing, and Bi's in Bi₂Se₃ by over half."], "caution": "Some of these results are doubtful; see the notes after them.", "structure": {"cell": {"a": 7.977, "c": 3.852}, "sites": [["Mg", "1a", 0, 0, 0], ["Rh", "3j", 0.5329, 0.4671, 0], ["Rh", "3k", 0.1934, 0.8066, 0.5], ["Bi", "1c", "1/3", "2/3", 0], ["Bi", "3k", 0.8128, 0.1872, 0.5]], "relaxed_in": "r²SCAN", "starting_structure": "a guess, made by putting other elements into a known structure and scaling its cell"}, "values": {"sites": {"Mg": {"Vzz_1e21_V_per_m2": 0.03}, "Rh1": {"Vzz_1e21_V_per_m2": -1.08, "asymmetry": 0.69}, "Rh2": {"Vzz_1e21_V_per_m2": -3.45, "asymmetry": 0.89}, "Bi1": {"Vzz_1e21_V_per_m2": -1.84, "asymmetry": 0.0, "Vzz_axis": "along c", "isotope": "209Bi", "quadrupole_coupling_size_MHz": 18.8, "highest_NQR_line_MHz": 3.13}, "Bi2": {"Vzz_1e21_V_per_m2": -34.9, "asymmetry": 0.66, "Vzz_axis": "at right angles to c", "isotope": "209Bi", "quadrupole_coupling_size_MHz": 356, "highest_NQR_line_MHz": 57.1}}}, "ground_state": {"method": "r²SCAN", "program": "dft", "energy_above_hull_meV_per_atom": 191, "magnetic_order": "none"}, "notes_on_the_results": {"notes": ["At Bi1, a coarser mesh of k-points changes the gradient by 5%.", "By Löwdin's projections, Bi1's p orbital along the axis of Vzz holds 1.06 electrons, and the two across it 1.08 each on average; Bi2's p orbital along the axis of Vzz holds 1.14 electrons, and the two across it 1.10 each on average. These counts move charge from anions to cations, so they compare only between sites with like neighbours, and to about 0.03 electron. In our tests an imbalance of under 0.2 electron followed the gradient poorly.", "At Mg, Rh1 and Rh2, a coarser mesh of k-points may change the gradient by up to a quarter, or by 0.04 × 10²¹ V/m² where it is small.", "At Mg the asymmetry comes out as 0.00, and 25Mg's coupling and highest NQR line as 0.159 and 0.048 MHz. Only Vzz is given as a value, and it shows only that the gradient is near zero, since in a metal so small a one may be mostly the k-mesh's noise.", "Where the asymmetry is near 1, Vzz's sign and axis say little."]}, "run_times": {"this_property": ["r²SCAN single point with electric field gradients (11 atoms, 1,088 k-points, 800 eV cutoff): 38 s on 16 vCPUs (AMD EPYC).", "r²SCAN single point with electric field gradients (11 atoms, 637 k-points, 800 eV cutoff): 97 s on 4 vCPUs (AMD EPYC).", "r²SCAN single point (11 atoms, 637 k-points): 65 s on 4 vCPUs (AMD EPYC).", "Together these used 21 vCPU-minutes."]}}